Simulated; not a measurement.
{"formula": "BaAgPdF6", "space_group": "P1", "property": "Bader charges", "method": {"name": "r²SCAN, with Bader's analysis of the density", "program": "our DFT code", "known_error": "In our tests on over 100 crystals, our DFT code's and VASP's mean charges of an element differed by 0.01 e in the median, and by about 0.3 e at most, in perchlorates, where our DFT code's match a calculation with all the electrons."}, "notes": ["Sites are numbered by element in the order of the structure's list, and are given only where an element's atoms differ by 0.05 e or more.", "A Bader charge is not an oxidation state: in a salt it's usually smaller, and in an alloy it also counts how the atoms share the space.", "Our own script averages the atoms' charges, and gives any maximum of the density on a bond between two like atoms of a non-metal or metalloid to those atoms.", "The remaining notes are on the crystal's structure and ground state.", "r²SCAN can choose the wrong magnetic order, or give one to a crystal that really has none."], "caution": "The crystal's structure or ground state is in some doubt; see the notes after the results.", "values": {"mean_charges_e": {"Ag": 0.84, "Ba": 1.74, "Pd": 1.56, "F": -0.69}, "charges_of_unlike_sites_e": {"F1": -0.73, "F2": -0.66, "F3": -0.66, "F4": -0.68, "F5": -0.68, "F6": -0.75}, "mean_basin_volumes_Å3": {"Ag": 18.7, "Ba": 21.7, "Pd": 12.4, "F": 12.6}}, "structure": {"cell": {"a": 4.39, "b": 5.641, "c": 5.853, "alpha": 62.23, "beta": 89.82, "gamma": 90.1}, "sites": [["Ag", "1a", 0, 0, 0], ["Ba", "1a", 0.4363, 0.3428, 0.3136], ["Pd", "1a", 0.7182, 0.6737, 0.6563], ["F", "1a", 0.4748, 0.8888, 0.2895], ["F", "1a", 0.4758, 0.7973, 0.8618], ["F", "1a", 0.4789, 0.3432, 0.7719], ["F", "1a", 0.9472, 0.0093, 0.5568], ["F", "1a", 0.9498, 0.5609, 0.4343], ["F", "1a", 0.9467, 0.4179, 0.0245]], "relaxed_in": "r²SCAN", "starting_structure": "a calculated one from the Alexandria database"}, "ground_state": {"method": "r²SCAN", "program": "our DFT code", "energy_above_hull_meV_per_atom": 20, "magnetic_order": "antiferromagnetic"}, "notes_on_the_results": {"notes": ["The remaining notes are on the crystal's structure and ground state.", "Without a U, the gap in r²SCAN of a compound with moments on an open d shell can be several times too narrow."]}, "run_times": {"this_property": ["Our DFT code, r²SCAN single point with Bader charges (18 atoms, 189 k-points, spin-polarised): 97 s on 16 vCPUs (AMD EPYC)."]}}